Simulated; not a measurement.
{"formula": "K2AgRhF6", "space_group": "Fm-3m", "property": "Bader charges", "method": {"name": "r²SCAN, with Bader's analysis of the density", "program": "our DFT code", "known_error": "In our tests on over 100 crystals, our DFT code's and VASP's mean charges of an element differed by 0.01 e in the median, and by about 0.3 e at most, in perchlorates, where our DFT code's match a calculation with all the electrons."}, "notes": ["A Bader charge is not an oxidation state: in a salt it's usually smaller, and in an alloy it also counts how the atoms share the space.", "Our own script averages the atoms' charges, and gives any maximum of the density on a bond between two like atoms of a non-metal or metalloid to those atoms.", "The remaining notes are on the crystal's structure and ground state.", "r²SCAN puts Cu's and Ag's filled d levels too high, so such a compound's gap is typically 1 to 2 eV too narrow, and can close."], "values": {"mean_charges_e": {"K": 0.92, "Ag": 0.87, "Rh": 1.6, "F": -0.72}, "mean_basin_volumes_Å3": {"K": 20.6, "Ag": 17.1, "Rh": 11.9, "F": 14.8}}, "structure": {"cell": {"a": 8.597}, "sites": [["K", "8c", 0.25, 0.25, 0.25], ["Ag", "4a", 0, 0, 0], ["Rh", "4b", 0.5, 0.5, 0.5], ["F", "24e", 0.2689, 0, 0]], "relaxed_in": "r²SCAN", "starting_structure": "a calculated one from the Materials Project"}, "ground_state": {"method": "r²SCAN", "program": "our DFT code", "energy_above_hull_meV_per_atom": 16, "magnetic_order": "none"}, "notes_on_the_results": {"notes": ["The remaining notes are on the crystal's structure and ground state.", "The crystal lies 16 meV per atom above another structure of this formula, one from our own calculations in space group P2_1/c."]}, "run_times": {"this_property": ["Our DFT code, r²SCAN single point with Bader charges (10 atoms, 6×6×6 k-mesh): 5 s on 4 vCPUs (AMD EPYC)."]}}